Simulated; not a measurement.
{"material": "Co₂Si on InGaP₂(001)", "family": "semiconductors under one contact", "design": {"semiconductor": "InGaP2", "face": "(001)", "contact": "Co2Si"}, "name": "Co₂Si on InGaP₂(001)", "semiconductor": "InGaP2", "semiconductor_face": "(001)", "contact": "Co2Si", "contact_structure": "Co₂Si type", "contact_space_group": "Pnma", "spin": "parallel moments", "terminating_element": null, "segregated_element": null, "method": "Periodic cells of alternating semiconductor and contact, each with two interfaces and its own orientation of the contact, which takes the strain. The learned potential PET-MAD chose each cell's endings and arrangement. Our DFT code then relaxed all but the semiconductor's middle in r²SCAN (PAW, 480 eV). A barrier joins r²SCAN's Fermi level to the bulk's HSE06 band edges through the electrostatic potential in that middle, with spin–orbit coupling in the valence edge. It and the interface energy are means of the cell's two interfaces. The interface energy is against the bulk semiconductor and the strained contact, whose strain energy is the learned potential's, at the chemical potentials given, which are in the middle of any range that is left free, and against the pure element for any added atoms. That with no reservoir has each cell at the potentials that favour it least, of those that the two crystals allow with the difference between the two mixed elements held as given. A relaxation has settled once its forces are under 0.12 eV/Å and the next step promises under 0.03 eV, or once they are under 0.35 eV/Å and two steps have gained under 0.03 eV.", "check_against_measurements": {"summary": "The calculated electron barriers were compared with 84 published values, for cleanly laid metals and a few silicides on 16 semiconductors, and their difference between two semiconductors under one contact was 0.42 eV off (root mean square), or 0.38 eV without two partly finished cases. Diamond, SiC, GaN and ZnO were then set aside, as their barriers had been 0.6 to 1.2 eV off in separate checks of changing the contact, and on the other eleven it was 0.30 eV off, against 0.58 eV for predicting none, with barriers that were 0.16 eV too low on average, and nearly 0.4 eV on ZnS, ZnTe and CdTe. The difference between two contacts on one III–V crystal was worse than predicting none, and so was that between two nitrides or other such compounds on Si or Ge. On Ge, counting a later comparison, six of the seven contacts that were calculated under 0.35 eV measure 0.49 to 0.60. The ordered alloys, InAs, GaSb, AlSb, AlP, BP, BAs, BeTe, CdSe, the polar faces of CdS, compound contacts on any of these but Si and Ge, hole barriers, interface energies and the effect of changing the face are unchecked.", "properties": {"electron barrier": {"bar": "missed, with an error in a change of 0.42 eV, against a bar of 0.40 and 1.50 for predicting no change, once two partly finished cases are counted", "least_change_taken_as_resolved": "0.45 eV"}}, "failed": {"a barrier's change between two contacts on one III–V crystal": "an error in a change of 0.22 eV, against a bar of 0.40 and 0.17 for predicting no change", "a barrier's change between two nitrides or other such compounds on Si or Ge": "an error in a change of 0.36 eV, against a bar of 0.40 and 0.26 for predicting no change"}}, "notes": ["every interface is clean and at 0 K; the search lets the outer 3 to 4 Å of each crystal mix, which for a reactive metal can take up most or all of the contact, as that may be only 11 Å thick", "the search is short and can miss the lowest arrangement, and the barriers have no image lowering or band bending", "the k-mesh is shifted to leave out the zone's centre, so states at a band's very edge aren't sampled; a negative barrier means that the Fermi level lies in the band, and its size is rough", "VASP supplied the band edges' small steps from the k-mesh to the true extrema, and the spin–orbit shift", "the two mixed elements' chemical potentials differ as the energies of formation of InP and GaP do, or as nearly as the contact allows", "the learned potential has no spin; in r²SCAN the moments were set parallel and no other order was tried, though the real crystal may be antiferromagnetic or nonmagnetic", "InGaP₂ is an ordered crystal, which stands for the alloy with equal parts"], "caution": "Some of these results are doubtful; see the notes after them.", "electron_barrier_eV": 0.92, "hole_barrier_eV": 0.82, "hse06_band_gap_eV": 1.73, "interface_energy_J_per_m2": 1.24, "interface_energy_with_no_reservoir_J_per_m2": 1.49, "values_are": "means over the cells", "cells_without_a_result": 0, "barrier_standard_error_eV": 0.08, "barrier_standard_error_is": "from the difference between a cell's two interfaces", "chemical_potentials_against_the_elements_eV": {"In": -0.35, "Ga": -0.64, "P": -0.35, "Co": -0.25, "Si": -0.5}, "cells": [{"contact_face": "(011)", "contact_strains_percent": [1.2, -3.5], "area_angstrom2": 112.1, "formula": "Co97Ga28In28P64Si45", "electron_barrier_eV": 0.91, "hole_barrier_eV": 0.82, "interface_energy_J_per_m2": 1.46, "rough_electron_barriers_at_the_semiconductors_upper_and_lower_faces_from_the_field_in_its_middle_eV": [0.72, 1.1], "k_mesh": [4, 2, 1], "largest_force_eV_per_angstrom": 0.155, "relaxation_settled": false, "thickest_mixed_layer_angstrom": 1.6, "contact_atoms": 142, "contact_atoms_over_3.6_angstrom_from_the_semiconductors": 85, "structure_from_the_learned_potential": {"lattice_angstrom": [[4.002, 8.004, 0.0], [-12.006, 4.002, 0.0], [-3.259, -1.91, 37.383]], "species": ["Si", "Si", "Si", "Si", "Si", "Si", "Si", "Si", "Co", "Co", "Si", "Si", "Si", "Si", "Co", "Co", "Co", "Co", "Co", "Co", "Co", "Co", "Co", "Co", "Co", "Co", "Co", "Co", "Co", "Co", "P", "P", "Co", "Si", "Si", "Co", "Co", "Si", "Si", "Co", "Co", "Co", "P", "P", "P", "P", "P", "P", "In", "In", "In", "In", "In", "In", "In", "P", "P", "P", "P", "P", "P", "P", "Ga", "Ga", "Ga", "Ga", "Ga", "Ga", "Ga", "P", "P", "P", "P", "P", "P", "P", "In", "In", "In", "In", "In", "In", "In", "P", "P", "P", "P", "P", "P", "P", "Ga", "Ga", "Ga", "Ga", "Ga", "Ga", "Ga", "P", "P", "P", "P", "P", "P", "P", "In", "In", "In", "In", "In", "In", "In", "P", "P", "P", "P", "P", "P", "P", "Ga", "Ga", "Ga", "Ga", "Ga", "Ga", "Ga", "P", "P", "P", "P", "P", "P", "P", "In", "In", "In", "In", "In", "In", "In", "P", "P", "P", "P", "P", "P", "P", "Ga", "Ga", "Ga", "Ga", "Ga", "Ga", "Ga", "Co", "Co", "P", "P", "P", "P", "P", "P", "Co", "Co", "Co", "P", "Si", "Si", "Si", "Si", "Co", "Co", "Si", "Co", "Co", "Co", "Co", "Co", "Co", "Co", "Co", "Co", "Co", "Co", "Co", "Co", "Co", "Co", "Si", "Co", "Si", "Si", "Co", "Si", "Si", "Co", "Si", "Si", "Si", "Si", "Si", "Si", "Si", "Co", "Co", "Co", "Co", "Co", "Co", "Co", "Co", "Co", "Co", "Co", "Co", "Co", "Co", "Co", "Co", "Co", "Co", "Co", "Co", "Co", "Co", "Co", "Co", "Si", "Si", "Si", "Si", "Si", "Si", "Si", "Si", "Si", "Si", "Si", "Si", "Co", "Co", "Co", "Co", "Co", "Co", "Co", "Co", "Co", "Co", "Co", "Co", "Co", "Co", "Co", "Co", "Co", "Co", "Co", "Co", "Co", "Co", "Co", "Co"], "cartesian_positions_angstrom": [[-1.65, 2.985, -15.946], [-6.97, 10.965, -15.914], [1.448, 5.416, -15.928], [-1.243, 9.378, -15.898], [-4.35, 6.989, -15.862], [-7.912, 5.411, -15.868], [-7.187, 8.088, -14.903], [2.182, 8.104, -14.92], [-0.36, 4.488, -14.928], [-9.71, 4.453, -14.898], [-4.093, 10.52, -14.881], [-4.497, 4.114, -14.881], [-10.77, 6.481, -14.884], [-1.451, 6.476, -14.86], [-3.31, 1.866, -14.848], [-3.048, 8.488, -14.825], [-8.634, 9.907, -14.802], [-6.003, 5.82, -14.743], [-0.873, 2.249, -13.901], [-3.604, 6.179, -13.874], [-5.731, 2.451, -13.853], [0.876, 6.406, -13.831], [-8.506, 6.364, -13.8], [-6.2, 10.296, -13.736], [1.934, 4.246, -13.648], [-2.537, 4.033, -13.631], [-5.276, 7.958, -13.612], [-0.784, 8.208, -13.559], [-11.912, 4.059, -13.486], [-7.492, 4.181, -13.367], [-9.592, 4.276, -12.785], [-2.824, 7.871, -12.775], [1.586, 8.578, -12.756], [-0.155, 4.131, -12.756], [-3.791, 2.359, -12.747], [-3.884, 9.748, -12.72], [-7.668, 8.458, -12.717], [2.896, 6.316, -12.654], [-6.515, 6.33, -12.64], [-4.96, 4.519, -12.467], [-1.449, 5.978, -12.427], [-10.73, 6.157, -12.431], [-5.826, 9.225, -11.874], [-0.652, 1.417, -11.885], [0.324, 7.104, -11.852], [-6.371, 3.007, -11.8], [-9.407, 7.716, -11.638], [-2.905, 4.526, -11.542], [-5.857, 5.778, -10.084], [1.977, 5.79, -9.961], [-10.056, 5.45, -9.903], [-2.048, 2.47, -9.897], [-1.954, 6.612, -9.826], [-2.088, 9.471, -9.733], [-5.975, 10.562, -9.69], [-7.934, 5.949, -8.485], [-4.003, 6.022, -8.354], [-4.003, 2.013, -8.342], [-0.011, 2.062, -8.33], [-8.062, 10.022, -8.345], [0.011, 5.967, -8.311], [-4.02, 10.004, -8.2], [-7.953, 4.04, -7.009], [-7.988, 7.975, -7.119], [-3.994, 4.015, -7.04], [-4.066, 7.986, -6.972], [-0.06, 0.032, -7.035], [0.025, 4.004, -6.975], [0.056, 7.99, -7.035], [-10.01, 4.016, -5.741], [-9.959, 7.994, -5.726], [-5.973, 4.012, -5.702], [-6.052, 7.991, -5.703], [1.999, 8.008, -5.688], [-2.002, 4.004, -5.709], [-1.993, 7.996, -5.734], [-6.003, 10.005, -4.164], [-10.005, 6.003, -4.164], [-6.003, 2.001, -4.164], [-6.003, 6.003, -4.164], [2.001, 6.003, -4.164], [-2.001, 2.001, -4.164], [-2.001, 6.003, -4.164], [-4.002, 10.005, -2.616], [-8.004, 6.003, -2.616], [-4.002, 2.001, -2.616], [-4.002, 6.003, -2.616], [-8.004, 10.005, -2.616], [0.0, 2.001, -2.616], [0.0, 6.003, -2.616], [-8.004, 4.002, -1.308], [-8.004, 8.004, -1.308], [-4.002, 4.002, -1.308], [-4.002, 8.004, -1.308], [0.0, 0.0, -1.308], [0.0, 4.002, -1.308], [0.0, 8.004, -1.308], [-10.005, 4.002, 0.0], [-10.005, 8.004, 0.0], [-6.003, 4.002, 0.0], [-6.003, 8.004, 0.0], [2.001, 8.004, 0.0], [-2.001, 4.002, 0.0], [-2.001, 8.004, 0.0], [-6.003, 10.005, 1.549], [-10.005, 6.003, 1.549], [-6.003, 2.001, 1.549], [-6.003, 6.003, 1.549], [2.001, 6.003, 1.549], [-2.001, 2.001, 1.549], [-2.001, 6.003, 1.549], [-4.002, 10.005, 3.098], [-8.004, 6.003, 3.098], [-4.002, 2.001, 3.098], [-4.002, 6.003, 3.098], [-8.004, 10.005, 3.098], [0.0, 2.001, 3.098], [0.0, 6.003, 3.098], [-8.004, 4.002, 4.406], [-8.004, 8.004, 4.406], [-4.002, 4.002, 4.406], [-4.002, 8.004, 4.406], [0.0, 0.0, 4.406], [0.0, 4.002, 4.406], [0.0, 8.004, 4.406], [-9.997, 4.05, 5.708], [-10.012, 8.029, 5.757], [-5.999, 3.941, 5.714], [-5.991, 8.025, 5.724], [1.988, 7.981, 5.698], [-1.995, 4.001, 5.746], [-2.009, 7.959, 5.674], [-5.97, 5.97, 7.199], [-2.012, 1.958, 7.244], [-5.963, 10.071, 7.25], [-2.006, 9.905, 7.252], [-9.964, 6.024, 7.3], [-2.036, 6.029, 7.29], [1.869, 6.038, 7.314], [-8.043, 10.19, 8.71], [-4.001, 1.772, 8.784], [-7.933, 6.005, 8.835], [-0.019, 2.0, 8.852], [-4.017, 5.898, 8.848], [-3.96, 10.033, 8.858], [-0.121, 6.05, 8.973], [-7.448, 8.131, 9.707], [-4.515, 7.94, 9.958], [-4.426, 3.752, 9.984], [-0.42, 3.971, 10.082], [-6.915, 4.2, 10.202], [-11.58, 4.099, 10.199], [-0.037, 8.004, 10.489], [-3.65, 9.951, 11.107], [-6.25, 8.401, 11.62], [-7.768, 10.036, 11.836], [-1.991, 8.653, 11.823], [-3.034, 2.889, 11.851], [-8.618, 3.996, 11.919], [0.821, 4.418, 11.944], [-5.52, 6.424, 11.962], [-10.737, 3.884, 12.355], [-3.818, 7.677, 12.484], [-1.236, 3.858, 12.538], [1.267, 7.488, 12.626], [-8.083, 7.443, 12.708], [-2.38, 5.802, 12.698], [0.162, 1.767, 12.737], [-5.422, 3.438, 12.734], [-6.961, 5.165, 12.782], [2.484, 5.341, 12.801], [-4.988, 9.758, 12.863], [-1.994, 1.555, 13.322], [0.026, 5.843, 13.486], [-9.371, 5.762, 13.565], [-2.71, 9.802, 13.558], [-4.487, 5.536, 13.666], [-7.082, 9.566, 13.781], [-1.649, 7.649, 13.838], [3.202, 7.436, 13.849], [0.99, 3.581, 13.895], [-6.089, 7.348, 13.926], [-3.496, 3.359, 13.901], [-8.428, 3.582, 14.054], [0.768, 7.888, 14.748], [-8.6, 7.879, 14.855], [-2.142, 5.289, 14.845], [-1.138, 3.235, 14.854], [-5.934, 3.903, 14.871], [-3.754, 7.298, 14.866], [-4.716, 1.637, 14.853], [0.445, 1.36, 14.894], [-6.544, 11.377, 14.962], [-7.434, 5.682, 14.972], [-4.85, 9.284, 14.993], [1.923, 5.662, 14.972], [2.665, 8.369, 15.901], [-0.897, 6.805, 15.881], [-3.989, 4.419, 15.929], [-6.671, 8.362, 15.979], [-10.268, 6.806, 15.969], [-7.57, 2.785, 15.995], [-5.464, 6.181, 16.048], [-8.134, 10.145, 16.029], [-2.788, 2.15, 15.992], [-9.223, 4.797, 16.09], [0.118, 4.762, 16.015], [-2.518, 8.784, 16.01], [-5.723, 10.453, 16.997], [-0.405, 2.446, 16.953], [-3.045, 6.448, 16.919], [-7.921, 6.723, 17.001], [1.422, 6.719, 16.949], [-5.234, 2.719, 16.943], [-4.698, 8.246, 17.223], [-11.4, 4.247, 17.177], [-2.043, 4.244, 17.165], [-6.896, 4.548, 17.216], [-9.571, 8.539, 17.21], [-0.223, 8.538, 17.162], [-3.396, 10.192, 18.133], [-10.092, 6.186, 18.128], [-0.746, 6.192, 18.071], [-7.164, 8.83, 18.128], [-1.823, 0.806, 18.089], [-4.489, 4.825, 18.101], [-2.332, 8.175, 18.193], [-8.998, 4.185, 18.242], [0.329, 4.186, 18.2], [-5.957, 6.586, 18.244], [-8.628, 10.596, 18.225], [-3.284, 2.579, 18.189], [-5.211, 9.3, 19.211], [0.121, 1.279, 19.197], [-2.533, 5.284, 19.178], [-8.831, 7.686, 19.218], [0.503, 7.685, 19.187], [-6.144, 3.697, 19.204], [-3.995, 7.046, 19.312], [-6.683, 11.073, 19.322], [-1.339, 3.05, 19.288], [-7.755, 5.684, 19.345], [1.582, 5.685, 19.306], [-1.086, 9.682, 19.282], [-8.263, 3.334, 20.245], [1.062, 3.333, 20.221], [-1.598, 7.33, 20.204], [-6.458, 7.631, 20.239], [2.889, 7.633, 20.23], [-3.786, 3.624, 20.199], [-3.253, 9.15, 20.456], [-9.924, 5.151, 20.485], [-0.579, 5.156, 20.435], [-5.446, 5.433, 20.483], [-8.103, 9.431, 20.448], [-2.771, 1.422, 20.426], [-5.959, 3.094, 21.369], [-8.646, 7.126, 21.403], [0.716, 7.09, 21.366], [-5.709, 9.716, 21.391], [-0.375, 1.718, 21.388], [-3.032, 5.688, 21.378]]}, "structure_relaxed_in_r2scan": {"lattice_angstrom": [[4.002, 8.004, 0.0], [-12.006, 4.002, 0.0], [-3.208, -1.83, 37.494]], "species": ["Si", "Si", "Si", "Si", "Si", "Si", "Si", "Si", "Co", "Co", "Si", "Si", "Si", "Si", "Co", "Co", "Co", "Co", "Co", "Co", "Co", "Co", "Co", "Co", "Co", "Co", "Co", "Co", "Co", "Co", "P", "P", "Co", "Si", "Si", "Co", "Co", "Si", "Si", "Co", "Co", "Co", "P", "P", "P", "P", "P", "P", "In", "In", "In", "In", "In", "In", "In", "P", "P", "P", "P", "P", "P", "P", "Ga", "Ga", "Ga", "Ga", "Ga", "Ga", "Ga", "P", "P", "P", "P", "P", "P", "P", "In", "In", "In", "In", "In", "In", "In", "P", "P", "P", "P", "P", "P", "P", "Ga", "Ga", "Ga", "Ga", "Ga", "Ga", "Ga", "P", "P", "P", "P", "P", "P", "P", "In", "In", "In", "In", "In", "In", "In", "P", "P", "P", "P", "P", "P", "P", "Ga", "Ga", "Ga", "Ga", "Ga", "Ga", "Ga", "P", "P", "P", "P", "P", "P", "P", "In", "In", "In", "In", "In", "In", "In", "P", "P", "P", "P", "P", "P", "P", "Ga", "Ga", "Ga", "Ga", "Ga", "Ga", "Ga", "Co", "Co", "P", "P", "P", "P", "P", "P", "Co", "Co", "Co", "P", "Si", "Si", "Si", "Si", "Co", "Co", "Si", "Co", "Co", "Co", "Co", "Co", "Co", "Co", "Co", "Co", "Co", "Co", "Co", "Co", "Co", "Co", "Si", "Co", "Si", "Si", "Co", "Si", "Si", "Co", "Si", "Si", "Si", "Si", "Si", "Si", "Si", "Co", "Co", "Co", "Co", "Co", "Co", "Co", "Co", "Co", "Co", "Co", "Co", "Co", "Co", "Co", "Co", "Co", "Co", "Co", "Co", "Co", "Co", "Co", "Co", "Si", "Si", "Si", "Si", "Si", "Si", "Si", "Si", "Si", "Si", "Si", "Si", "Co", "Co", "Co", "Co", "Co", "Co", "Co", "Co", "Co", "Co", "Co", "Co", "Co", "Co", "Co", "Co", "Co", "Co", "Co", "Co", "Co", "Co", "Co", "Co"], "cartesian_positions_angstrom": [[-1.608, 2.939, -16.018], [-6.904, 10.9, -15.994], [1.466, 5.418, -15.967], [-1.25, 9.373, -15.928], [-4.327, 6.939, -15.907], [-7.918, 5.388, -15.902], [-7.228, 8.062, -14.907], [2.146, 8.093, -14.928], [-0.313, 4.434, -15.018], [-9.702, 4.408, -14.93], [-4.097, 10.469, -14.904], [-4.503, 4.084, -14.896], [-10.777, 6.431, -14.896], [-1.453, 6.382, -14.842], [-3.302, 1.896, -14.874], [-3.047, 8.456, -14.844], [-8.615, 9.935, -14.829], [-6.006, 5.785, -14.754], [-0.886, 2.227, -13.939], [-3.62, 6.15, -13.862], [-5.73, 2.425, -13.844], [0.861, 6.38, -13.82], [-8.522, 6.322, -13.804], [-6.198, 10.303, -13.755], [1.985, 4.254, -13.705], [-2.453, 4.081, -13.637], [-5.269, 7.964, -13.679], [-0.742, 8.222, -13.67], [-11.899, 4.061, -13.456], [-7.509, 4.157, -13.388], [-9.633, 4.356, -12.797], [-2.759, 7.854, -12.793], [1.562, 8.622, -12.76], [-0.158, 4.189, -12.835], [-3.75, 2.407, -12.752], [-3.856, 9.684, -12.709], [-7.63, 8.419, -12.676], [2.905, 6.279, -12.66], [-6.489, 6.325, -12.643], [-4.94, 4.5, -12.468], [-1.385, 6.066, -12.364], [-10.773, 6.239, -12.406], [-5.816, 9.26, -11.869], [-0.669, 1.419, -11.862], [0.515, 7.041, -11.748], [-6.417, 3.032, -11.772], [-9.426, 7.757, -11.574], [-2.86, 4.528, -11.501], [-5.874, 5.754, -10.077], [1.935, 5.708, -9.875], [-10.07, 5.463, -9.917], [-2.029, 2.52, -9.868], [-1.951, 6.634, -9.827], [-2.083, 9.476, -9.715], [-5.992, 10.621, -9.69], [-7.95, 5.956, -8.494], [-3.998, 6.032, -8.368], [-3.995, 2.027, -8.341], [-0.012, 2.066, -8.316], [-8.058, 10.016, -8.349], [-0.022, 5.951, -8.272], [-4.038, 10.009, -8.209], [-7.966, 4.042, -7.015], [-7.994, 7.967, -7.115], [-3.995, 4.024, -7.037], [-4.08, 7.992, -6.981], [-0.069, 0.029, -7.031], [0.011, 3.993, -6.946], [0.044, 7.998, -7.023], [-10.021, 4.016, -5.741], [-9.963, 7.995, -5.718], [-5.981, 4.016, -5.705], [-6.061, 7.994, -5.701], [1.992, 8.008, -5.682], [-2.012, 4.003, -5.694], [-2.008, 8.0, -5.735], [-6.003, 10.005, -4.164], [-10.005, 6.003, -4.164], [-6.003, 2.001, -4.164], [-6.003, 6.003, -4.164], [2.001, 6.003, -4.164], [-2.001, 2.001, -4.164], [-2.001, 6.003, -4.164], [-4.002, 10.005, -2.616], [-8.004, 6.003, -2.616], [-4.002, 2.001, -2.616], [-4.002, 6.003, -2.616], [-8.004, 10.005, -2.616], [0.0, 2.001, -2.616], [0.0, 6.003, -2.616], [-8.004, 4.002, -1.308], [-8.004, 8.004, -1.308], [-4.002, 4.002, -1.308], [-4.002, 8.004, -1.308], [0.0, 0.0, -1.308], [0.0, 4.002, -1.308], [0.0, 8.004, -1.308], [-10.005, 4.002, 0.0], [-10.005, 8.004, 0.0], [-6.003, 4.002, 0.0], [-6.003, 8.004, 0.0], [2.001, 8.004, 0.0], [-2.001, 4.002, 0.0], [-2.001, 8.004, 0.0], [-6.003, 10.005, 1.549], [-10.005, 6.003, 1.549], [-6.003, 2.001, 1.549], [-6.003, 6.003, 1.549], [2.001, 6.003, 1.549], [-2.001, 2.001, 1.549], [-2.001, 6.003, 1.549], [-4.002, 10.005, 3.098], [-8.004, 6.003, 3.098], [-4.002, 2.001, 3.098], [-4.002, 6.003, 3.098], [-8.004, 10.005, 3.098], [0.0, 2.001, 3.098], [0.0, 6.003, 3.098], [-8.004, 4.002, 4.406], [-8.004, 8.004, 4.406], [-4.002, 4.002, 4.406], [-4.002, 8.004, 4.406], [0.0, 0.0, 4.406], [0.0, 4.002, 4.406], [0.0, 8.004, 4.406], [-10.004, 4.052, 5.7], [-10.016, 8.03, 5.758], [-6.0, 3.942, 5.714], [-5.994, 8.023, 5.71], [1.984, 7.976, 5.699], [-1.994, 3.998, 5.748], [-2.007, 7.959, 5.664], [-5.979, 5.98, 7.197], [-2.011, 1.951, 7.246], [-5.975, 10.066, 7.228], [-1.989, 9.895, 7.248], [-10.009, 6.021, 7.297], [-2.017, 6.032, 7.284], [1.863, 6.035, 7.325], [-8.03, 10.165, 8.714], [-3.993, 1.79, 8.796], [-7.965, 5.961, 8.816], [-0.037, 1.985, 8.881], [-4.015, 5.9, 8.832], [-3.977, 9.938, 8.797], [-0.122, 6.065, 8.985], [-7.511, 8.085, 9.717], [-4.502, 7.912, 9.968], [-4.476, 3.797, 9.94], [-0.489, 3.985, 10.073], [-6.97, 4.15, 10.134], [-11.564, 4.075, 10.243], [-0.023, 8.038, 10.518], [-3.716, 9.948, 11.059], [-6.285, 8.436, 11.597], [-7.818, 10.1, 11.836], [-2.037, 8.689, 11.747], [-3.093, 2.824, 11.834], [-8.63, 3.975, 11.916], [0.796, 4.387, 11.924], [-5.57, 6.436, 11.922], [-10.726, 3.935, 12.479], [-3.81, 7.6, 12.448], [-1.286, 3.87, 12.494], [1.233, 7.446, 12.65], [-8.088, 7.486, 12.677], [-2.404, 5.8, 12.688], [0.131, 1.813, 12.7], [-5.369, 3.427, 12.686], [-6.959, 5.131, 12.773], [2.428, 5.363, 12.788], [-4.981, 9.715, 12.862], [-2.001, 1.534, 13.434], [-0.013, 5.826, 13.528], [-9.363, 5.784, 13.579], [-2.701, 9.797, 13.516], [-4.519, 5.515, 13.707], [-7.1, 9.592, 13.781], [-1.618, 7.664, 13.817], [3.177, 7.42, 13.894], [0.978, 3.581, 13.908], [-6.108, 7.367, 13.907], [-3.463, 3.386, 13.929], [-8.439, 3.58, 14.063], [0.761, 7.842, 14.783], [-8.586, 7.884, 14.836], [-2.172, 5.294, 14.842], [-1.137, 3.263, 14.865], [-5.956, 3.864, 14.828], [-3.716, 7.302, 14.863], [-4.703, 1.629, 14.863], [0.433, 1.336, 14.844], [-6.551, 11.377, 15.01], [-7.412, 5.681, 14.965], [-4.836, 9.263, 14.995], [1.946, 5.654, 14.988], [2.666, 8.356, 15.941], [-0.965, 6.833, 15.919], [-4.02, 4.41, 15.96], [-6.668, 8.371, 15.991], [-10.297, 6.814, 15.977], [-7.603, 2.787, 16.027], [-5.46, 6.199, 16.031], [-8.132, 10.142, 16.073], [-2.779, 2.12, 15.98], [-9.228, 4.832, 16.075], [0.104, 4.798, 16.003], [-2.513, 8.8, 16.023], [-5.737, 10.468, 17.046], [-0.414, 2.454, 16.981], [-3.072, 6.462, 16.97], [-7.917, 6.706, 17.031], [1.416, 6.694, 17.012], [-5.231, 2.698, 16.986], [-4.671, 8.292, 17.255], [-11.374, 4.288, 17.195], [-2.031, 4.278, 17.168], [-6.843, 4.566, 17.217], [-9.531, 8.547, 17.22], [-0.18, 8.546, 17.185], [-3.389, 10.22, 18.17], [-10.083, 6.205, 18.162], [-0.747, 6.212, 18.108], [-7.127, 8.817, 18.17], [-1.794, 0.803, 18.128], [-4.464, 4.834, 18.141], [-2.307, 8.205, 18.232], [-8.955, 4.219, 18.263], [0.36, 4.216, 18.217], [-5.917, 6.605, 18.281], [-8.579, 10.611, 18.27], [-3.237, 2.59, 18.216], [-5.212, 9.327, 19.279], [0.12, 1.31, 19.252], [-2.536, 5.313, 19.236], [-8.828, 7.697, 19.279], [0.51, 7.684, 19.259], [-6.134, 3.713, 19.265], [-3.986, 7.086, 19.383], [-6.653, 11.123, 19.381], [-1.324, 3.106, 19.337], [-7.718, 5.708, 19.392], [1.62, 5.697, 19.346], [-1.046, 9.704, 19.323], [-8.252, 3.373, 20.317], [1.054, 3.356, 20.287], [-1.599, 7.354, 20.282], [-6.431, 7.631, 20.333], [2.917, 7.63, 20.304], [-3.754, 3.625, 20.257], [-3.209, 9.22, 20.484], [-9.878, 5.217, 20.542], [-0.535, 5.23, 20.47], [-5.384, 5.453, 20.543], [-8.028, 9.458, 20.476], [-2.694, 1.434, 20.443], [-5.906, 3.116, 21.464], [-8.599, 7.145, 21.507], [0.785, 7.078, 21.486], [-5.658, 9.772, 21.493], [-0.335, 1.762, 21.477], [-3.01, 5.743, 21.496]]}}, {"contact_face": "(010)", "contact_strains_percent": [0.6, -5.8], "area_angstrom2": 96.1, "formula": "Co83Ga24In24P54Si42", "electron_barrier_eV": 0.86, "hole_barrier_eV": 0.87, "interface_energy_J_per_m2": 1.15, "k_mesh": [4, 2, 1], "largest_force_eV_per_angstrom": 0.106, "relaxation_settled": true, "thickest_mixed_layer_angstrom": 0.6, "contact_atoms": 125, "contact_atoms_over_3.6_angstrom_from_the_semiconductors": 78, "structure_from_the_learned_potential": {"lattice_angstrom": [[8.004, 0.0, 0.0], [0.0, 12.006, 0.0], [-0.902, -3.774, 37.387]], "species": ["Co", "Co", "Co", "Co", "Co", "Co", "Co", "Co", "Co", "Si", "Co", "Si", "Si", "Co", "Si", "Si", "Si", "Co", "Si", "Co", "Si", "Si", "Si", "Co", "Si", "Co", "Si", "Co", "Co", "Co", "Co", "Co", "Co", "Co", "Co", "P", "P", "Co", "P", "P", "P", "P", "In", "In", "In", "In", "In", "In", "P", "P", "P", "P", "P", "P", "Ga", "Ga", "Ga", "Ga", "Ga", "Ga", "P", "P", "P", "P", "P", "P", "In", "In", "In", "In", "In", "In", "P", "P", "P", "P", "P", "P", "Ga", "Ga", "Ga", "Ga", "Ga", "Ga", "P", "P", "P", "P", "P", "P", "In", "In", "In", "In", "In", "In", "P", "P", "P", "P", "P", "P", "Ga", "Ga", "Ga", "Ga", "Ga", "Ga", "P", "P", "P", "P", "P", "P", "In", "In", "In", "In", "In", "In", "P", "P", "P", "P", "P", "P", "Ga", "Ga", "Ga", "Ga", "Ga", "Ga", "P", "P", "P", "P", "P", "Co", "Co", "Co", "Co", "Co", "Co", "Co", "Co", "Co", "Co", "P", "Si", "Co", "Si", "Si", "Si", "Si", "Si", "Si", "Co", "Co", "Si", "Co", "Si", "Si", "Si", "Co", "Co", "Si", "Co", "Co", "Co", "Co", "Co", "Co", "Co", "Co", "Co", "Co", "Si", "Si", "Si", "Co", "Co", "Co", "Co", "Co", "Co", "Co", "Co", "Co", "Si", "Si", "Si", "Co", "Co", "Co", "Co", "Co", "Co", "Si", "Si", "Si", "Si", "Si", "Si", "Co", "Co", "Co", "Co", "Co", "Co", "Co", "Co", "Co", "Si", "Si", "Si", "Co", "Co", "Co", "Co", "Co", "Co", "Co", "Co", "Co", "Si", "Si", "Si"], "cartesian_positions_angstrom": [[0.766, 6.18, -15.213], [3.648, 9.472, -15.253], [3.346, 6.003, -15.198], [6.176, 1.797, -15.014], [0.973, 1.507, -15.074], [0.825, 9.878, -15.106], [6.339, 5.51, -15.056], [3.459, 2.04, -15.082], [7.142, 7.971, -15.095], [2.04, 7.971, -15.109], [4.51, 11.867, -15.145], [2.275, 11.566, -15.083], [7.578, 3.587, -14.993], [6.109, 10.073, -15.054], [4.948, 7.58, -15.048], [7.401, -0.111, -15.029], [4.548, 4.021, -14.913], [1.84, 3.946, -14.85], [4.829, 1.695, -13.222], [0.11, 5.077, -13.206], [2.208, 5.853, -13.255], [6.742, 6.762, -13.207], [2.224, 2.297, -13.183], [4.581, 5.72, -13.162], [4.222, 10.259, -13.274], [0.784, 7.844, -13.226], [7.769, 10.025, -13.146], [5.835, 3.652, -13.092], [3.448, 7.966, -13.128], [3.173, 0.274, -13.094], [0.606, 0.146, -12.946], [0.053, 2.615, -12.985], [6.008, 11.695, -13.144], [5.941, 8.937, -12.71], [2.002, 10.039, -12.485], [6.913, 1.169, -11.92], [4.165, 4.135, -11.749], [1.946, 4.033, -11.796], [5.044, 7.249, -11.672], [2.01, 8.04, -11.477], [7.729, 4.069, -11.395], [2.023, 11.992, -11.332], [6.023, 9.824, -10.332], [2.039, 2.25, -9.926], [1.933, 5.84, -9.926], [5.843, 5.668, -9.768], [6.116, 2.256, -9.742], [2.025, 9.978, -9.726], [7.876, 10.016, -8.447], [4.169, 9.984, -8.445], [4.03, 2.016, -8.338], [7.943, 6.034, -8.332], [3.86, 5.971, -8.234], [0.125, 2.04, -8.234], [0.014, -0.013, -7.04], [0.01, 4.05, -6.978], [-0.051, 8.041, -7.055], [4.065, 11.976, -7.076], [3.978, 3.99, -6.96], [4.005, 8.02, -7.034], [6.029, -0.005, -5.724], [6.001, 4.003, -5.702], [5.988, 8.009, -5.713], [2.045, 11.982, -5.758], [1.992, 3.999, -5.677], [1.974, 8.027, -5.75], [6.003, 10.005, -4.164], [6.003, 2.001, -4.164], [6.003, 6.003, -4.164], [2.001, 10.005, -4.164], [2.001, 2.001, -4.164], [2.001, 6.003, -4.164], [8.004, 10.005, -2.616], [0.0, 2.001, -2.616], [0.0, 6.003, -2.616], [4.002, 10.005, -2.616], [4.002, 2.001, -2.616], [4.002, 6.003, -2.616], [0.0, 0.0, -1.308], [0.0, 4.002, -1.308], [0.0, 8.004, -1.308], [4.002, 12.006, -1.308], [4.002, 4.002, -1.308], [4.002, 8.004, -1.308], [6.003, 0.0, 0.0], [6.003, 4.002, 0.0], [6.003, 8.004, 0.0], [2.001, 12.006, 0.0], [2.001, 4.002, 0.0], [2.001, 8.004, 0.0], [6.003, 10.005, 1.549], [6.003, 2.001, 1.549], [6.003, 6.003, 1.549], [2.001, 10.005, 1.549], [2.001, 2.001, 1.549], [2.001, 6.003, 1.549], [8.004, 10.005, 3.098], [0.0, 2.001, 3.098], [0.0, 6.003, 3.098], [4.002, 10.005, 3.098], [4.002, 2.001, 3.098], [4.002, 6.003, 3.098], [0.0, 0.0, 4.406], [0.0, 4.002, 4.406], [0.0, 8.004, 4.406], [4.002, 12.006, 4.406], [4.002, 4.002, 4.406], [4.002, 8.004, 4.406], [5.985, 0.01, 5.729], [5.964, 3.947, 5.736], [5.983, 8.056, 5.725], [2.04, 12.035, 5.704], [2.022, 3.986, 5.708], [2.017, 7.957, 5.698], [5.728, 6.011, 7.172], [2.173, 9.99, 7.164], [2.02, 5.964, 7.273], [2.082, 2.017, 7.292], [6.033, 10.059, 7.331], [5.951, 1.956, 7.358], [7.814, 5.895, 8.506], [0.203, 10.161, 8.677], [0.06, 1.861, 8.789], [4.029, 9.959, 8.907], [3.984, 2.013, 9.019], [3.911, 6.056, 9.002], [8.016, 7.988, 9.473], [7.749, 3.917, 9.841], [0.692, 0.006, 10.281], [3.78, 11.95, 10.281], [3.951, 8.07, 10.432], [3.838, 4.045, 10.414], [6.229, 11.419, 11.017], [6.479, 8.519, 11.143], [1.559, 4.505, 11.169], [1.405, 7.519, 11.255], [6.066, 3.835, 11.504], [2.445, 11.744, 12.299], [7.687, 0.137, 12.415], [2.458, 8.8, 12.559], [5.239, 7.715, 12.615], [1.237, 5.94, 12.701], [6.439, 9.995, 12.681], [5.124, 0.177, 12.768], [0.055, 3.749, 12.639], [2.592, 3.568, 12.782], [4.724, 5.01, 12.774], [3.52, 1.631, 12.81], [6.514, 2.082, 12.884], [7.885, 7.999, 12.871], [4.15, 10.07, 12.93], [0.807, 10.264, 12.933], [6.773, 5.879, 12.926], [1.119, 1.738, 12.955], [3.326, 6.708, 12.936], [6.744, 11.831, 14.626], [2.54, 10.267, 14.668], [0.965, 0.08, 14.644], [6.342, 8.256, 14.645], [6.346, 4.136, 14.6], [4.128, 3.756, 14.652], [1.471, 7.782, 14.65], [1.088, 4.236, 14.642], [5.305, 1.737, 14.749], [3.7, 8.162, 14.702], [3.741, 0.093, 14.777], [5.267, 6.334, 14.783], [2.593, 2.065, 14.805], [2.862, 5.628, 14.779], [7.882, 2.312, 14.817], [7.87, 6.206, 14.825], [5.198, 10.243, 14.892], [0.042, 9.672, 14.892], [2.007, 8.759, 16.614], [4.691, 4.734, 16.61], [7.388, 0.696, 16.643], [3.826, 10.057, 16.656], [6.52, 6.045, 16.63], [1.19, 2.021, 16.63], [5.07, 12.0, 16.694], [7.725, 7.977, 16.666], [2.389, 3.947, 16.605], [4.067, 2.226, 16.765], [6.726, 10.241, 16.808], [1.409, 6.226, 16.688], [2.57, 0.225, 16.676], [5.264, 8.268, 16.645], [7.904, 4.254, 16.595], [0.912, 10.768, 16.677], [3.602, 6.774, 16.607], [6.252, 2.738, 16.608], [5.031, 10.185, 18.572], [7.7, 6.172, 18.529], [2.375, 2.147, 18.516], [2.6, 10.46, 18.575], [5.266, 6.461, 18.519], [7.917, 2.454, 18.498], [3.813, 0.387, 18.592], [6.491, 8.416, 18.538], [1.134, 4.41, 18.472], [6.735, 11.649, 18.568], [1.404, 7.634, 18.478], [4.067, 3.632, 18.52], [3.598, 8.206, 18.494], [6.249, 4.189, 18.5], [0.921, 0.183, 18.581], [5.685, 1.636, 18.545], [0.362, 9.642, 18.573], [3.024, 5.634, 18.481], [2.034, 8.75, 20.347], [4.671, 4.766, 20.375], [7.338, 0.739, 20.446], [3.908, 10.004, 20.504], [6.523, 6.054, 20.462], [1.158, 2.029, 20.375], [5.042, 11.968, 20.531], [7.763, 7.974, 20.437], [2.388, 3.965, 20.327], [4.058, 2.226, 20.345], [6.734, 10.238, 20.355], [1.403, 6.235, 20.262], [2.563, 0.236, 20.496], [5.295, 8.222, 20.429], [7.91, 4.27, 20.36], [0.912, 10.778, 20.482], [3.599, 6.785, 20.342], [6.235, 2.784, 20.43]]}, "structure_relaxed_in_r2scan": {"lattice_angstrom": [[8.004, 0.0, 0.0], [0.0, 12.006, 0.0], [-1.003, -3.832, 37.643]], "species": ["Co", "Co", "Co", "Co", "Co", "Co", "Co", "Co", "Co", "Si", "Co", "Si", "Si", "Co", "Si", "Si", "Si", "Co", "Si", "Co", "Si", "Si", "Si", "Co", "Si", "Co", "Si", "Co", "Co", "Co", "Co", "Co", "Co", "Co", "Co", "P", "P", "Co", "P", "P", "P", "P", "In", "In", "In", "In", "In", "In", "P", "P", "P", "P", "P", "P", "Ga", "Ga", "Ga", "Ga", "Ga", "Ga", "P", "P", "P", "P", "P", "P", "In", "In", "In", "In", "In", "In", "P", "P", "P", "P", "P", "P", "Ga", "Ga", "Ga", "Ga", "Ga", "Ga", "P", "P", "P", "P", "P", "P", "In", "In", "In", "In", "In", "In", "P", "P", "P", "P", "P", "P", "Ga", "Ga", "Ga", "Ga", "Ga", "Ga", "P", "P", "P", "P", "P", "P", "In", "In", "In", "In", "In", "In", "P", "P", "P", "P", "P", "P", "Ga", "Ga", "Ga", "Ga", "Ga", "Ga", "P", "P", "P", "P", "P", "Co", "Co", "Co", "Co", "Co", "Co", "Co", "Co", "Co", "Co", "P", "Si", "Co", "Si", "Si", "Si", "Si", "Si", "Si", "Co", "Co", "Si", "Co", "Si", "Si", "Si", "Co", "Co", "Si", "Co", "Co", "Co", "Co", "Co", "Co", "Co", "Co", "Co", "Co", "Si", "Si", "Si", "Co", "Co", "Co", "Co", "Co", "Co", "Co", "Co", "Co", "Si", "Si", "Si", "Co", "Co", "Co", "Co", "Co", "Co", "Si", "Si", "Si", "Si", "Si", "Si", "Co", "Co", "Co", "Co", "Co", "Co", "Co", "Co", "Co", "Si", "Si", "Si", "Co", "Co", "Co", "Co", "Co", "Co", "Co", "Co", "Co", "Si", "Si", "Si"], "cartesian_positions_angstrom": [[0.736, 6.158, -15.232], [3.646, 9.548, -15.3], [3.452, 6.065, -15.156], [6.116, 2.097, -15.178], [0.814, 1.708, -15.065], [0.893, 10.035, -15.066], [6.148, 5.623, -14.948], [3.426, 1.992, -15.133], [7.237, 8.028, -15.039], [2.014, 8.025, -15.122], [4.69, 11.926, -15.035], [2.343, 11.769, -15.076], [7.625, 3.776, -15.086], [6.139, 10.079, -15.022], [5.0, 7.71, -14.988], [7.223, 0.088, -14.918], [4.554, 3.998, -15.012], [1.983, 4.002, -14.767], [5.124, 1.562, -13.261], [0.089, 5.067, -13.217], [2.144, 5.932, -13.287], [6.715, 6.727, -13.115], [2.21, 2.201, -13.219], [4.37, 5.52, -12.926], [4.227, 10.185, -13.253], [0.766, 7.884, -13.178], [7.777, 9.992, -13.147], [5.957, 3.766, -13.188], [3.446, 7.944, -13.161], [3.318, 0.268, -13.033], [0.7, 0.084, -13.08], [-0.04, 2.549, -12.953], [6.036, 11.429, -12.794], [5.974, 8.812, -12.747], [2.028, 10.032, -12.427], [7.084, 0.94, -11.763], [4.293, 3.742, -11.655], [2.063, 4.02, -11.874], [4.967, 7.271, -11.634], [2.045, 8.026, -11.427], [7.855, 4.068, -11.364], [2.058, 12.022, -11.327], [5.99, 10.026, -10.414], [2.022, 2.273, -9.909], [1.97, 5.793, -9.94], [5.896, 5.64, -9.82], [6.043, 2.236, -9.769], [2.014, 10.004, -9.68], [7.838, 10.032, -8.466], [4.18, 9.979, -8.448], [3.993, 1.97, -8.299], [7.969, 6.045, -8.353], [3.911, 5.922, -8.265], [0.067, 2.067, -8.251], [-0.008, -0.005, -7.059], [0.0, 4.063, -6.987], [-0.049, 8.056, -7.075], [4.035, 11.943, -7.051], [3.983, 3.958, -6.958], [4.02, 7.998, -7.063], [6.015, -0.001, -5.716], [6.0, 4.005, -5.691], [5.992, 8.005, -5.714], [2.011, 11.983, -5.747], [1.987, 4.004, -5.675], [1.985, 8.023, -5.764], [6.003, 10.005, -4.164], [6.003, 2.001, -4.164], [6.003, 6.003, -4.164], [2.001, 10.005, -4.164], [2.001, 2.001, -4.164], [2.001, 6.003, -4.164], [8.004, 10.005, -2.616], [0.0, 2.001, -2.616], [0.0, 6.003, -2.616], [4.002, 10.005, -2.616], [4.002, 2.001, -2.616], [4.002, 6.003, -2.616], [0.0, 0.0, -1.308], [0.0, 4.002, -1.308], [0.0, 8.004, -1.308], [4.002, 12.006, -1.308], [4.002, 4.002, -1.308], [4.002, 8.004, -1.308], [6.003, 0.0, 0.0], [6.003, 4.002, 0.0], [6.003, 8.004, 0.0], [2.001, 12.006, 0.0], [2.001, 4.002, 0.0], [2.001, 8.004, 0.0], [6.003, 10.005, 1.549], [6.003, 2.001, 1.549], [6.003, 6.003, 1.549], [2.001, 10.005, 1.549], [2.001, 2.001, 1.549], [2.001, 6.003, 1.549], [8.004, 10.005, 3.098], [0.0, 2.001, 3.098], [0.0, 6.003, 3.098], [4.002, 10.005, 3.098], [4.002, 2.001, 3.098], [4.002, 6.003, 3.098], [0.0, 0.0, 4.406], [0.0, 4.002, 4.406], [0.0, 8.004, 4.406], [4.002, 12.006, 4.406], [4.002, 4.002, 4.406], [4.002, 8.004, 4.406], [5.985, 0.024, 5.734], [5.962, 3.931, 5.736], [5.979, 8.066, 5.726], [2.043, 12.039, 5.708], [2.026, 3.995, 5.715], [2.019, 7.979, 5.7], [5.699, 6.003, 7.149], [2.169, 10.0, 7.19], [2.03, 5.987, 7.275], [2.117, 2.023, 7.3], [6.019, 10.075, 7.34], [5.983, 1.952, 7.401], [7.804, 5.924, 8.462], [0.183, 10.185, 8.69], [0.114, 1.853, 8.818], [4.028, 9.969, 8.933], [4.004, 2.035, 9.056], [3.911, 6.058, 9.014], [7.914, 8.018, 9.44], [7.843, 3.954, 9.772], [0.737, -0.015, 10.36], [3.785, 11.953, 10.317], [3.899, 8.068, 10.46], [3.84, 4.063, 10.432], [6.236, 11.489, 11.065], [6.445, 8.533, 11.186], [1.559, 4.532, 11.232], [1.291, 7.517, 11.208], [6.217, 3.807, 11.464], [2.424, 11.691, 12.302], [7.703, 0.154, 12.497], [2.498, 8.592, 12.556], [5.185, 7.721, 12.668], [1.246, 6.028, 12.742], [6.41, 10.02, 12.723], [5.092, 0.211, 12.841], [0.144, 3.746, 12.746], [2.674, 3.687, 12.88], [4.782, 4.832, 12.77], [3.494, 1.651, 12.867], [6.497, 2.102, 12.942], [7.851, 8.015, 12.89], [4.096, 10.066, 12.942], [0.804, 10.204, 12.968], [6.77, 5.879, 12.973], [1.158, 1.747, 12.974], [3.388, 6.535, 13.052], [6.79, 11.81, 14.655], [2.5, 10.167, 14.698], [1.062, 0.04, 14.679], [6.316, 8.186, 14.72], [6.393, 4.089, 14.646], [4.147, 3.737, 14.844], [1.455, 7.793, 14.713], [1.055, 4.165, 14.777], [5.318, 1.684, 14.886], [3.728, 8.118, 14.776], [3.671, 0.097, 14.811], [5.22, 6.228, 14.821], [2.539, 2.134, 14.875], [2.766, 5.596, 14.923], [7.872, 2.212, 14.878], [7.889, 6.192, 14.884], [5.206, 10.234, 14.905], [-0.049, 9.662, 14.952], [2.031, 8.715, 16.704], [4.733, 4.732, 16.774], [7.377, 0.67, 16.704], [3.83, 10.097, 16.736], [6.527, 6.122, 16.751], [1.165, 2.092, 16.772], [5.03, 12.036, 16.801], [7.71, 8.023, 16.811], [2.369, 4.002, 16.783], [3.975, 2.228, 16.854], [6.636, 10.222, 16.92], [1.315, 6.209, 16.841], [2.478, 0.239, 16.73], [5.197, 8.245, 16.734], [7.812, 4.241, 16.712], [0.86, 10.688, 16.758], [3.55, 6.706, 16.746], [6.214, 2.673, 16.738], [5.02, 10.18, 18.708], [7.696, 6.154, 18.719], [2.372, 2.135, 18.701], [2.534, 10.389, 18.671], [5.222, 6.404, 18.711], [7.838, 2.359, 18.67], [3.718, 0.32, 18.734], [6.413, 8.361, 18.736], [1.035, 4.323, 18.677], [6.703, 11.697, 18.689], [1.396, 7.642, 18.642], [4.047, 3.651, 18.698], [3.635, 8.176, 18.598], [6.258, 4.16, 18.664], [0.942, 0.144, 18.627], [5.58, 1.647, 18.691], [0.312, 9.595, 18.71], [2.953, 5.615, 18.661], [2.218, 8.634, 20.512], [4.753, 4.73, 20.62], [7.597, 0.589, 20.594], [3.817, 10.24, 20.635], [6.507, 6.207, 20.708], [1.14, 2.186, 20.607], [5.08, 12.145, 20.665], [7.748, 8.107, 20.727], [2.364, 4.05, 20.551], [3.95, 2.253, 20.579], [6.63, 10.248, 20.504], [1.262, 6.228, 20.498], [2.384, 0.248, 20.681], [5.126, 8.315, 20.657], [7.736, 4.263, 20.618], [0.907, 10.565, 20.67], [3.588, 6.698, 20.55], [6.197, 2.579, 20.672]]}}, {"contact_face": "(001)", "contact_strains_percent": [5.8, -1.8], "area_angstrom2": 112.1, "formula": "Co98Ga28In28P64Si48", "electron_barrier_eV": 0.97, "hole_barrier_eV": 0.76, "interface_energy_J_per_m2": 1.11, "rough_electron_barriers_at_the_semiconductors_upper_and_lower_faces_from_the_field_in_its_middle_eV": [0.82, 1.12], "k_mesh": [4, 2, 1], "largest_force_eV_per_angstrom": 0.274, "relaxation_settled": true, "thickest_mixed_layer_angstrom": 0.3, "contact_atoms": 146, "contact_atoms_over_3.6_angstrom_from_the_semiconductors": 90, "structure_from_the_learned_potential": {"lattice_angstrom": [[4.002, 8.004, 0.0], [-12.006, 4.002, 0.0], [5.346, -1.692, 38.295]], "species": ["Co", "Co", "Co", "Co", "Co", "Co", "Si", "Si", "Si", "Si", "Si", "Si", "Co", "Co", "Co", "Co", "Co", "Co", "Co", "Co", "Co", "Co", "Co", "Co", "Si", "Si", "Si", "Si", "Si", "Si", "Co", "Co", "Co", "Co", "Co", "Co", "P", "P", "P", "P", "P", "Co", "P", "P", "In", "In", "In", "In", "In", "In", "In", "P", "P", "P", "P", "P", "P", "P", "Ga", "Ga", "Ga", "Ga", "Ga", "Ga", "Ga", "P", "P", "P", "P", "P", "P", "P", "In", "In", "In", "In", "In", "In", "In", "P", "P", "P", "P", "P", "P", "P", "Ga", "Ga", "Ga", "Ga", "Ga", "Ga", "Ga", "P", "P", "P", "P", "P", "P", "P", "In", "In", "In", "In", "In", "In", "In", "P", "P", "P", "P", "P", "P", "P", "Ga", "Ga", "Ga", "Ga", "Ga", "Ga", "Ga", "P", "P", "P", "P", "P", "P", "P", "In", "In", "In", "In", "In", "In", "In", "P", "P", "P", "P", "P", "P", "P", "Ga", "Ga", "Ga", "Ga", "Ga", "Ga", "Ga", "P", "P", "P", "P", "Co", "P", "P", "P", "P", "Co", "Co", "Co", "Co", "Co", "Co", "Si", "Si", "Si", "Si", "Si", "Si", "Co", "Co", "Co", "Co", "Co", "Co", "Co", "Co", "Co", "Co", "Co", "Co", "Si", "Si", "Si", "Si", "Si", "Si", "Co", "Co", "Co", "Co", "Co", "Co", "Co", "Co", "Co", "Co", "Co", "Co", "Si", "Si", "Si", "Si", "Si", "Si", "Co", "Co", "Co", "Co", "Co", "Co", "Co", "Co", "Co", "Co", "Co", "Co", "Si", "Si", "Si", "Si", "Si", "Si", "Co", "Co", "Co", "Co", "Co", "Co", "Co", "Co", "Co", "Co", "Co", "Co", "Si", "Si", "Si", "Si", "Si", "Si", "Co", "Co", "Co", "Co", "Co", "Co", "Co", "Co", "Co", "Co", "Co", "Co", "Si", "Si", "Si", "Si", "Si", "Si", "Co", "Co", "Co", "Co", "Co", "Co"], "cartesian_positions_angstrom": [[1.034, 5.218, -15.323], [-8.348, 5.202, -15.305], [-1.634, 9.208, -15.305], [-7.666, 11.209, -15.305], [-5.007, 7.216, -15.289], [-2.308, 3.19, -15.286], [-0.338, 7.299, -15.072], [-3.663, 5.324, -15.054], [-6.992, 3.314, -15.045], [-9.674, 7.316, -15.038], [-1.013, 1.306, -15.014], [-6.37, 9.319, -14.98], [-7.399, 7.4, -14.175], [-1.4, 5.375, -14.181], [-4.156, 9.404, -14.164], [-4.719, 3.379, -14.156], [-10.811, 5.367, -14.127], [1.937, 7.404, -14.101], [-2.796, 7.409, -13.868], [-8.844, 9.377, -13.81], [-9.456, 3.43, -13.784], [-6.072, 5.43, -13.765], [-0.07, 3.427, -13.69], [-3.383, 1.406, -13.677], [0.887, 5.403, -13.131], [-8.287, 5.368, -13.102], [-1.563, 9.44, -13.102], [-7.772, 11.401, -13.102], [-5.102, 7.416, -13.081], [-2.358, 3.402, -13.08], [-0.368, 7.244, -12.822], [-3.605, 5.254, -12.797], [-9.571, 7.17, -12.757], [-6.938, 3.287, -12.752], [-1.064, 1.267, -12.635], [-6.61, 9.412, -12.528], [0.729, 2.179, -12.059], [-4.755, 10.469, -12.023], [1.369, 8.042, -11.901], [-5.427, 4.563, -11.897], [-2.271, 6.788, -11.866], [-3.298, 8.807, -11.876], [-8.562, 8.773, -11.781], [-5.352, 8.186, -10.987], [-1.901, 2.375, -10.103], [2.051, 6.198, -10.012], [-2.129, 9.703, -9.88], [-10.044, 5.476, -9.842], [-2.04, 5.245, -9.842], [-5.947, 5.966, -9.774], [-6.027, 10.573, -9.668], [-3.985, 1.962, -8.512], [0.024, 5.957, -8.45], [-8.029, 6.022, -8.352], [-0.044, 1.995, -8.328], [-8.069, 10.104, -8.277], [-3.936, 5.959, -8.266], [-4.006, 10.059, -8.191], [-7.972, 4.046, -6.949], [-8.009, 8.046, -7.049], [-4.002, 3.934, -7.042], [-3.986, 8.004, -6.984], [-0.059, 0.06, -6.957], [0.046, 3.997, -7.057], [-0.009, 7.982, -7.136], [-10.016, 4.019, -5.696], [-9.99, 8.005, -5.72], [-5.967, 4.0, -5.691], [-6.013, 7.998, -5.723], [1.934, 8.007, -5.713], [-1.98, 3.988, -5.739], [-1.964, 8.0, -5.731], [-6.003, 10.005, -4.164], [-10.005, 6.003, -4.164], [-6.003, 2.001, -4.164], [-6.003, 6.003, -4.164], [2.001, 6.003, -4.164], [-2.001, 2.001, -4.164], [-2.001, 6.003, -4.164], [-4.002, 10.005, -2.616], [-8.004, 6.003, -2.616], [-4.002, 2.001, -2.616], [-4.002, 6.003, -2.616], [-8.004, 10.005, -2.616], [0.0, 2.001, -2.616], [0.0, 6.003, -2.616], [-8.004, 4.002, -1.308], [-8.004, 8.004, -1.308], [-4.002, 4.002, -1.308], [-4.002, 8.004, -1.308], [0.0, 0.0, -1.308], [0.0, 4.002, -1.308], [0.0, 8.004, -1.308], [-10.005, 4.002, 0.0], [-10.005, 8.004, 0.0], [-6.003, 4.002, 0.0], [-6.003, 8.004, 0.0], [2.001, 8.004, 0.0], [-2.001, 4.002, 0.0], [-2.001, 8.004, 0.0], [-6.003, 10.005, 1.549], [-10.005, 6.003, 1.549], [-6.003, 2.001, 1.549], [-6.003, 6.003, 1.549], [2.001, 6.003, 1.549], [-2.001, 2.001, 1.549], [-2.001, 6.003, 1.549], [-4.002, 10.005, 3.098], [-8.004, 6.003, 3.098], [-4.002, 2.001, 3.098], [-4.002, 6.003, 3.098], [-8.004, 10.005, 3.098], [0.0, 2.001, 3.098], [0.0, 6.003, 3.098], [-8.004, 4.002, 4.406], [-8.004, 8.004, 4.406], [-4.002, 4.002, 4.406], [-4.002, 8.004, 4.406], [0.0, 0.0, 4.406], [0.0, 4.002, 4.406], [0.0, 8.004, 4.406], [-10.02, 3.954, 5.707], [-10.002, 8.054, 5.684], [-5.987, 3.973, 5.77], [-6.002, 7.974, 5.683], [2.014, 8.017, 5.706], [-2.011, 4.006, 5.748], [-2.002, 7.999, 5.728], [-10.035, 6.018, 7.141], [-6.101, 9.928, 7.25], [-2.011, 1.989, 7.276], [2.117, 6.039, 7.266], [-5.962, 6.02, 7.276], [-2.002, 6.016, 7.294], [-2.03, 9.958, 7.329], [-8.042, 6.127, 8.687], [0.068, 5.978, 8.752], [-4.112, 10.043, 8.789], [0.017, 1.944, 8.793], [-3.98, 1.865, 8.903], [-3.978, 6.102, 8.926], [-7.983, 9.97, 8.979], [0.64, 3.93, 9.848], [-8.656, 4.194, 9.906], [-4.183, 3.959, 9.984], [-11.275, 4.036, 10.118], [-4.337, 8.164, 10.19], [0.324, 7.851, 10.247], [-8.475, 7.929, 10.227], [-6.351, 3.997, 10.993], [-6.055, 7.851, 11.803], [-9.178, 5.621, 11.871], [0.355, 5.33, 11.899], [1.757, 3.599, 11.899], [-3.147, 4.109, 12.072], [3.318, 7.782, 12.09], [-2.747, 10.175, 12.126], [-1.138, 7.452, 12.177], [1.242, 7.302, 12.415], [-4.434, 9.024, 12.637], [-7.856, 7.169, 12.673], [-11.025, 5.048, 12.788], [-1.651, 5.394, 12.801], [-4.909, 3.08, 12.856], [-6.415, 4.975, 13.052], [-0.17, 2.946, 13.143], [-8.927, 9.074, 13.14], [-3.305, 7.008, 13.163], [-5.599, 10.946, 13.17], [-3.56, 1.218, 13.179], [-1.918, 8.88, 13.667], [-5.485, 6.889, 13.664], [-2.384, 3.083, 13.759], [-8.6, 4.943, 13.825], [-7.82, 10.945, 13.842], [0.87, 4.994, 13.899], [-1.33, 0.91, 14.05], [-3.914, 5.025, 14.119], [-7.273, 2.92, 14.157], [-6.578, 8.973, 14.174], [-9.908, 6.948, 14.297], [-0.487, 7.016, 14.314], [1.706, 7.044, 15.04], [-7.643, 7.033, 15.048], [-4.33, 9.016, 15.046], [-10.98, 5.039, 15.087], [-1.635, 5.078, 15.095], [-4.966, 3.063, 15.111], [-6.332, 5.115, 15.301], [-0.358, 3.13, 15.348], [-8.975, 9.16, 15.351], [-2.971, 7.161, 15.35], [0.37, 9.183, 15.367], [-5.628, 11.15, 15.372], [3.676, 7.538, 16.188], [-2.33, 9.535, 16.164], [0.342, 5.54, 16.241], [-8.984, 5.526, 16.232], [-5.64, 7.492, 16.17], [-2.971, 3.541, 16.195], [-6.997, 9.631, 16.422], [-1.014, 7.67, 16.467], [1.648, 3.646, 16.451], [-7.669, 3.633, 16.459], [-4.332, 5.614, 16.413], [-1.666, 1.615, 16.427], [1.25, 7.708, 17.256], [-4.768, 9.693, 17.24], [-2.104, 5.704, 17.266], [0.568, 1.704, 17.252], [-8.083, 7.71, 17.234], [-5.437, 3.71, 17.247], [2.57, 5.711, 17.697], [-3.427, 7.712, 17.689], [-0.755, 3.716, 17.71], [-10.103, 3.708, 17.71], [-6.773, 5.703, 17.685], [-4.105, 1.71, 17.698], [3.657, 7.644, 18.48], [-2.348, 9.64, 18.463], [0.33, 5.635, 18.515], [-9.014, 5.634, 18.502], [-5.685, 7.641, 18.459], [-3.011, 3.641, 18.484], [-6.977, 9.528, 18.702], [-0.968, 7.517, 18.723], [1.694, 3.518, 18.717], [-7.652, 3.514, 18.722], [-4.321, 5.523, 18.7], [-1.649, 1.525, 18.71], [1.684, 7.151, 19.639], [-4.321, 9.141, 19.62], [-1.657, 5.145, 19.642], [-10.994, 5.146, 19.636], [-7.656, 7.147, 19.621], [-4.997, 3.146, 19.621], [-8.955, 9.036, 19.834], [-2.959, 7.03, 19.836], [-0.286, 3.03, 19.855], [-5.62, 11.027, 19.871], [-6.295, 5.029, 19.857], [0.38, 9.036, 19.852], [-7.869, 10.965, 20.632], [-1.87, 8.963, 20.629], [0.801, 4.961, 20.652], [-8.538, 4.958, 20.647], [-5.213, 6.956, 20.619], [-2.543, 2.958, 20.639], [-6.536, 8.962, 21.074], [-0.546, 6.966, 21.105], [-9.869, 6.961, 21.092], [-7.214, 2.961, 21.097], [-3.885, 4.962, 21.088], [-1.198, 0.963, 21.092], [1.709, 7.044, 21.92], [-4.296, 9.048, 21.896], [-1.643, 5.041, 21.917], [-10.956, 5.047, 21.915], [-7.63, 7.033, 21.902], [-4.968, 3.025, 21.89], [-8.983, 9.151, 22.107], [-2.989, 7.15, 22.11], [-0.317, 3.151, 22.131], [-5.656, 11.145, 22.158], [-6.327, 5.141, 22.153], [0.349, 9.133, 22.132]]}, "structure_relaxed_in_r2scan": {"lattice_angstrom": [[4.002, 8.004, 0.0], [-12.006, 4.002, 0.0], [5.311, -1.74, 38.385]], "species": ["Co", "Co", "Co", "Co", "Co", "Co", "Si", "Si", "Si", "Si", "Si", "Si", "Co", "Co", "Co", "Co", "Co", "Co", "Co", "Co", "Co", "Co", "Co", "Co", "Si", "Si", "Si", "Si", "Si", "Si", "Co", "Co", "Co", "Co", "Co", "Co", "P", "P", "P", "P", "P", "Co", "P", "P", "In", "In", "In", "In", "In", "In", "In", "P", "P", "P", "P", "P", "P", "P", "Ga", "Ga", "Ga", "Ga", "Ga", "Ga", "Ga", "P", "P", "P", "P", "P", "P", "P", "In", "In", "In", "In", "In", "In", "In", "P", "P", "P", "P", "P", "P", "P", "Ga", "Ga", "Ga", "Ga", "Ga", "Ga", "Ga", "P", "P", "P", "P", "P", "P", "P", "In", "In", "In", "In", "In", "In", "In", "P", "P", "P", "P", "P", "P", "P", "Ga", "Ga", "Ga", "Ga", "Ga", "Ga", "Ga", "P", "P", "P", "P", "P", "P", "P", "In", "In", "In", "In", "In", "In", "In", "P", "P", "P", "P", "P", "P", "P", "Ga", "Ga", "Ga", "Ga", "Ga", "Ga", "Ga", "P", "P", "P", "P", "Co", "P", "P", "P", "P", "Co", "Co", "Co", "Co", "Co", "Co", "Si", "Si", "Si", "Si", "Si", "Si", "Co", "Co", "Co", "Co", "Co", "Co", "Co", "Co", "Co", "Co", "Co", "Co", "Si", "Si", "Si", "Si", "Si", "Si", "Co", "Co", "Co", "Co", "Co", "Co", "Co", "Co", "Co", "Co", "Co", "Co", "Si", "Si", "Si", "Si", "Si", "Si", "Co", "Co", "Co", "Co", "Co", "Co", "Co", "Co", "Co", "Co", "Co", "Co", "Si", "Si", "Si", "Si", "Si", "Si", "Co", "Co", "Co", "Co", "Co", "Co", "Co", "Co", "Co", "Co", "Co", "Co", "Si", "Si", "Si", "Si", "Si", "Si", "Co", "Co", "Co", "Co", "Co", "Co", "Co", "Co", "Co", "Co", "Co", "Co", "Si", "Si", "Si", "Si", "Si", "Si", "Co", "Co", "Co", "Co", "Co", "Co"], "cartesian_positions_angstrom": [[1.091, 5.245, -15.367], [-8.262, 5.236, -15.355], [-1.539, 9.219, -15.359], [-7.616, 11.252, -15.351], [-4.951, 7.296, -15.322], [-2.258, 3.227, -15.335], [-0.278, 7.284, -15.098], [-3.628, 5.339, -15.071], [-6.939, 3.338, -15.073], [-9.629, 7.32, -15.023], [-0.981, 1.322, -15.027], [-6.333, 9.337, -15.0], [-7.344, 7.427, -14.105], [-1.344, 5.369, -14.177], [-3.984, 9.431, -14.215], [-4.674, 3.388, -14.136], [-10.749, 5.362, -14.135], [1.988, 7.423, -14.085], [-2.722, 7.373, -13.925], [-8.782, 9.379, -13.784], [-9.452, 3.371, -13.866], [-6.041, 5.41, -13.838], [0.012, 3.419, -13.761], [-3.368, 1.387, -13.79], [0.935, 5.436, -13.165], [-8.259, 5.347, -13.131], [-1.6, 9.457, -13.153], [-7.786, 11.482, -13.127], [-4.952, 7.312, -13.108], [-2.308, 3.397, -13.109], [-0.333, 7.261, -12.804], [-3.557, 5.239, -12.769], [-9.545, 7.119, -12.702], [-6.954, 3.331, -12.722], [-1.153, 1.382, -12.555], [-6.751, 9.642, -12.243], [0.75, 2.098, -12.053], [-4.708, 10.289, -12.164], [1.425, 7.966, -11.842], [-5.396, 4.574, -11.898], [-2.205, 6.783, -11.849], [-3.249, 8.752, -11.871], [-8.644, 8.74, -11.667], [-5.405, 8.16, -11.115], [-1.904, 2.365, -10.08], [2.019, 6.169, -9.924], [-2.136, 9.623, -9.846], [-10.042, 5.461, -9.801], [-2.055, 5.183, -9.834], [-5.926, 5.998, -9.762], [-6.155, 10.62, -9.756], [-3.994, 1.949, -8.504], [-0.024, 5.95, -8.428], [-8.019, 6.028, -8.36], [-0.042, 1.993, -8.311], [-8.088, 10.099, -8.23], [-3.929, 5.962, -8.261], [-4.096, 10.057, -8.275], [-7.996, 4.027, -6.982], [-8.022, 8.035, -7.033], [-4.024, 3.931, -7.043], [-4.013, 8.022, -7.007], [-0.065, 0.063, -6.937], [0.028, 3.994, -7.042], [-0.028, 7.978, -7.121], [-10.02, 4.019, -5.694], [-10.004, 8.001, -5.709], [-5.996, 3.994, -5.701], [-6.022, 7.998, -5.719], [1.922, 8.009, -5.702], [-2.0, 3.989, -5.732], [-1.994, 8.008, -5.733], [-6.003, 10.005, -4.164], [-10.005, 6.003, -4.164], [-6.003, 2.001, -4.164], [-6.003, 6.003, -4.164], [2.001, 6.003, -4.164], [-2.001, 2.001, -4.164], [-2.001, 6.003, -4.164], [-4.002, 10.005, -2.616], [-8.004, 6.003, -2.616], [-4.002, 2.001, -2.616], [-4.002, 6.003, -2.616], [-8.004, 10.005, -2.616], [0.0, 2.001, -2.616], [0.0, 6.003, -2.616], [-8.004, 4.002, -1.308], [-8.004, 8.004, -1.308], [-4.002, 4.002, -1.308], [-4.002, 8.004, -1.308], [0.0, 0.0, -1.308], [0.0, 4.002, -1.308], [0.0, 8.004, -1.308], [-10.005, 4.002, 0.0], [-10.005, 8.004, 0.0], [-6.003, 4.002, 0.0], [-6.003, 8.004, 0.0], [2.001, 8.004, 0.0], [-2.001, 4.002, 0.0], [-2.001, 8.004, 0.0], [-6.003, 10.005, 1.549], [-10.005, 6.003, 1.549], [-6.003, 2.001, 1.549], [-6.003, 6.003, 1.549], [2.001, 6.003, 1.549], [-2.001, 2.001, 1.549], [-2.001, 6.003, 1.549], [-4.002, 10.005, 3.098], [-8.004, 6.003, 3.098], [-4.002, 2.001, 3.098], [-4.002, 6.003, 3.098], [-8.004, 10.005, 3.098], [0.0, 2.001, 3.098], [0.0, 6.003, 3.098], [-8.004, 4.002, 4.406], [-8.004, 8.004, 4.406], [-4.002, 4.002, 4.406], [-4.002, 8.004, 4.406], [0.0, 0.0, 4.406], [0.0, 4.002, 4.406], [0.0, 8.004, 4.406], [-10.024, 3.967, 5.708], [-10.005, 8.068, 5.678], [-5.982, 4.004, 5.765], [-6.003, 7.983, 5.679], [2.009, 8.035, 5.704], [-2.015, 4.02, 5.732], [-2.002, 8.01, 5.721], [-10.048, 6.036, 7.142], [-6.109, 9.934, 7.249], [-2.038, 2.017, 7.273], [2.096, 6.057, 7.26], [-5.951, 6.046, 7.298], [-2.017, 6.026, 7.289], [-2.005, 9.98, 7.315], [-8.053, 6.143, 8.682], [0.057, 5.983, 8.746], [-4.105, 10.121, 8.742], [-0.006, 1.946, 8.781], [-3.99, 1.916, 8.916], [-3.973, 6.182, 8.941], [-8.0, 9.963, 8.97], [0.66, 3.925, 9.819], [-8.666, 4.21, 9.9], [-4.235, 4.04, 9.984], [-11.268, 4.017, 10.059], [-4.164, 8.332, 10.239], [0.303, 7.865, 10.228], [-8.472, 7.931, 10.227], [-6.369, 3.967, 11.07], [-5.979, 7.953, 11.865], [-9.138, 5.641, 11.862], [0.386, 5.33, 11.863], [1.767, 3.597, 11.892], [-3.193, 4.097, 12.085], [3.308, 7.818, 12.084], [-2.553, 9.849, 11.775], [-1.146, 7.382, 12.166], [1.257, 7.312, 12.37], [-4.368, 9.076, 12.694], [-7.774, 7.151, 12.626], [-11.013, 5.066, 12.735], [-1.608, 5.304, 12.782], [-4.908, 2.972, 12.793], [-6.354, 4.948, 13.096], [-0.161, 2.941, 13.149], [-8.891, 9.017, 13.149], [-3.248, 6.981, 13.18], [-5.552, 10.959, 13.189], [-3.56, 1.171, 13.184], [-1.953, 8.866, 13.73], [-5.433, 6.904, 13.751], [-2.395, 3.06, 13.811], [-8.58, 4.949, 13.863], [-7.812, 10.957, 13.857], [0.842, 4.997, 13.915], [-1.308, 0.912, 14.056], [-3.94, 4.982, 14.099], [-7.257, 2.932, 14.174], [-6.582, 8.967, 14.122], [-9.91, 6.943, 14.272], [-0.479, 7.018, 14.3], [1.702, 7.056, 15.07], [-7.649, 7.04, 15.058], [-4.307, 9.027, 15.056], [-10.98, 5.027, 15.074], [-1.622, 5.087, 15.099], [-5.007, 3.063, 15.088], [-6.347, 5.112, 15.347], [-0.354, 3.131, 15.369], [-9.025, 9.15, 15.365], [-2.995, 7.112, 15.377], [0.331, 9.176, 15.379], [-5.697, 11.113, 15.404], [3.67, 7.552, 16.175], [-2.315, 9.513, 16.171], [0.348, 5.542, 16.252], [-8.979, 5.513, 16.216], [-5.651, 7.526, 16.159], [-2.992, 3.548, 16.168], [-7.039, 9.612, 16.442], [-1.022, 7.643, 16.485], [1.636, 3.637, 16.475], [-7.678, 3.59, 16.425], [-4.363, 5.613, 16.45], [-1.689, 1.62, 16.44], [1.25, 7.716, 17.311], [-4.759, 9.686, 17.3], [-2.111, 5.689, 17.325], [0.569, 1.694, 17.304], [-8.099, 7.702, 17.292], [-5.439, 3.696, 17.31], [2.578, 5.719, 17.689], [-3.431, 7.695, 17.696], [-0.756, 3.704, 17.695], [-10.1, 3.7, 17.703], [-6.764, 5.704, 17.676], [-4.107, 1.708, 17.697], [3.652, 7.636, 18.507], [-2.36, 9.632, 18.497], [0.324, 5.619, 18.557], [-9.022, 5.63, 18.524], [-5.688, 7.624, 18.496], [-3.017, 3.621, 18.509], [-6.963, 9.521, 18.74], [-0.969, 7.508, 18.76], [1.699, 3.527, 18.758], [-7.647, 3.526, 18.741], [-4.304, 5.512, 18.757], [-1.637, 1.528, 18.751], [1.675, 7.144, 19.657], [-4.328, 9.124, 19.646], [-1.664, 5.114, 19.675], [-10.998, 5.134, 19.652], [-7.665, 7.135, 19.648], [-5.003, 3.13, 19.652], [-8.951, 9.036, 19.858], [-2.949, 7.017, 19.904], [-0.276, 3.026, 19.888], [-5.607, 11.02, 19.897], [-6.29, 5.024, 19.893], [0.376, 9.031, 19.88], [-7.855, 10.942, 20.696], [-1.872, 8.943, 20.705], [0.816, 4.947, 20.74], [-8.534, 4.941, 20.715], [-5.208, 6.932, 20.702], [-2.541, 2.928, 20.714], [-6.517, 8.943, 21.078], [-0.55, 6.942, 21.108], [-9.867, 6.939, 21.099], [-7.209, 2.95, 21.092], [-3.875, 4.941, 21.116], [-1.175, 0.942, 21.101], [1.763, 6.996, 21.935], [-4.274, 9.026, 21.945], [-1.626, 5.04, 21.99], [-10.924, 5.019, 21.953], [-7.595, 6.998, 21.948], [-4.934, 2.994, 21.942], [-8.948, 9.08, 22.164], [-2.992, 7.11, 22.234], [-0.3, 3.12, 22.206], [-5.634, 11.099, 22.235], [-6.314, 5.086, 22.254], [0.364, 9.081, 22.209]]}}], "notes_on_the_results": {"notes": ["in cells 1, 2 and 3 the two interfaces together are rich in the semiconductor's anions, as the search could choose among a face's endings and add atoms; a real contact with fewer to draw on could have another barrier", "the relaxation of cell 1 stopped before it had settled, so those values aren't a fully relaxed interface's", "in 1 of its 3 cells the two crystals have mixed, so the interface isn't abrupt: the barrier there is that of the mixed layer found, and not of the contact's own crystal and face, and the interface energy includes the heat of that reaction, as far as this thin cell and short search let it go", "the search could add or remove atoms at the chemical potentials given, as if from a reservoir, and the interface energy includes what that gained; had the two crystals been their only source, with pure elements left over or the alloy's proportions shifted, the same cells would give 1.49 J/m², or less if those elements reacted in turn", "along (001) this ordered alloy is a stack of pure planes, and the search tried only three of each face's four endings, so which parent compound's layer meets the contact, and a surplus of up to a plane, may come from that limit or from only a slight preference"]}, "run_times": ["structure search with the learned potential PET-MAD, 4 runs (221 to 266 atoms): 1,469 to 1,685 s each on 16 vCPUs (AMD EPYC).", "r²SCAN relaxation in our DFT code (262 atoms): 5,562 s on 60 vCPUs (Intel Xeon).", "r²SCAN single point in our DFT code (262 atoms): 4,666 s on 60 vCPUs (AMD EPYC).", "r²SCAN relaxation in our DFT code, 2 runs (227 to 266 atoms): 1,278 to 1,385 s each on 60 vCPUs (Intel Xeon).", "r²SCAN single point in our DFT code, 2 runs (227 to 266 atoms): 390 to 660 s each on 60 vCPUs (Intel Xeon)."]}